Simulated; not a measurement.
{"subject": "Diffusion of Si along the coincidence interface of Mo(110) with bcc Ta(110)", "series": ["Solutes and the host's own atoms diffusing along the coincidence interface of Mo(110) with bcc Ta(110), in which the moving element changes", "Diffusion of Si along interfaces of Mo (bcc), in which the liner or cap changes"], "method": "Plane-wave PAW r²SCAN, at a cutoff of 450 eV, with no spin–orbit coupling, zero-point energy, tunnelling or entropy. The periodic cell has 87 sites and one defect, 8.2 Å from its images. Its size is fixed, as are the atoms at its second interface, 13.6 Å away through the Mo and 9.3 Å on the other side. The perfect crystal's cell has 128 sites, and meshes that are about as dense. A learned potential proposed the defect's forms and the hops between them, some of several atoms at once, from 4.5 Å into the Mo, where heights are negative, to 1.0 Å beyond the interface. The guest wasn't tried on the sites of the Ta or inside that, where it may lie lower. An optimiser of ours then relaxed on r²SCAN's forces the forms that might be lowest, and the forms and saddles of the lowest routes, aiming at 0.03 eV/Å, on 6 k-points and with a Gaussian smearing of 0.25 eV. Those runs had no spin. It passed by those of the host's hops that the potential, corrected by the case's DFT results, put about 0.3 eV or more under their route's top. Hops in which atoms pass from site to site in a ring round the cell were left out. Each relaxed hop was traced from end to end, in steps that move no atom by more than about 1 Å, so a short one may have no points but its ends and its top. No frequencies were calculated. Each energy is a single point on 38 k-points, with a search for lower electronic states, extrapolated from a smearing of 0.15 eV. There the program solves a few k-points and interpolates to the rest, and the search's trials take a coarser mesh. The other methods are such single points on r²SCAN's deciding structures, on 38 k-points, scaled to their own volume of Mo: PBEsol (300 eV, lengths × 0.9932) and RPBE (300 eV, lengths × 1.008). Lengths, charges and moments are r²SCAN's. A route is a chain of hops that carries Si on without end, at least partly along the named direction, and its migration barrier is its highest point over that defect's lowest form. A guest and its vacancy or extra atom travel together, within about half the cell's width, so routes on which they part are left out. Each activation energy counts from the lowest state in its own cell, so where the interface binds the mover it can have a higher one than the crystal and still carry more. An activation energy adds the cost of forming that defect from the lowest state of Si in the same cell, with the host's atoms taken from or given to the perfect crystal.", "known_errors": "In random cases without a gap, a second search, twice as hard and on another potential, changed the easiest direction's value by 0.03 eV on average (2% of the mean value), and by over 0.1 eV in 4 of 32, and the other direction's by 0.02 eV on average (1% of the mean value), and by over 0.1 eV in 3 of 32. In tests, mostly of metals' grain boundaries, a new search in a cell of about twice the area changed the easiest direction's value by 0.15 eV on average (8% of the mean value), and by over 0.1 eV in 7 of 12, and the other direction's by 0.13 eV on average (6% of the mean value), and by over 0.1 eV in 3 of 11. One ordered boundary or interface at 0 K isn't a real one, which is more disordered and has many routes.", "lab_check": "This sort missed its lab check, of activation energies along wires' interfaces. Differences between liners or caps were off by 0.39 eV, or 128% of their measured size. Real liners and caps are often amorphous, and ours are crystals.", "clean_interface": {"method": "r²SCAN", "surface_cells_of_wire_and_partner": [9, 8], "angle_between_their_shortest_lattice_vectors_deg": 19.5, "wire_strain_percent": 0, "partner_principal_strains_percent": [1.1, 1.1], "wire_thickness_A": 13.6, "partner_thickness_A": 9.3, "wire_atoms_in_a_full_layer": 9, "wire_atoms_added_at_the_interface": 1, "wires_outer_layers": [{"atoms": 1, "spacing_from_the_partners_first_layer_A": 0.08}, {"atoms": 9, "spacing_from_the_partners_first_layer_A": 2.32}], "pairs_across_the_interface": {"Mo-Ta": {"shortest_A": 2.66, "within_3.89_A": {"pairs_per_nm2": 64.9, "mean_A": 3.0}}}, "work_of_separation_J_m2": 5.29, "parted_face": "The faces keep the interface's own arrangement or number of atoms, so they aren't both perfect.", "work_of_adhesion_against_a_perfect_face_J_m2": 5.01, "work_of_parting_one_layer_within_the_wire_J_m2": 6.02, "found_by": "learned potentials' searches over translations and the number of the wire's atoms, with the lowest forms relaxed in r²SCAN. The orientation and termination were chosen, and the interface was kept sharp."}, "doubts": ["Some of these results are doubtful; see the notes after them."], "in_the_perfect_crystal": [{"defect": "Si on a site", "searched": {"PET-MAD": {"starts": 5, "forms": 1}, "r²SCAN": {"forms": 1}}, "forms": [{"form": "A", "Si": {"neighbours_A": {"Mo": [2.73, 2.74, 2.74, 2.74, 2.74, 2.74, 2.74, 2.74, 3.11, 3.11, 3.11, 3.11, 3.11, 3.11]}, "next_atom_beyond_those_A": 4.46, "Voronoi_volume_A3": 15.6, "from_the_nearest_Mo_site_A": 0.0, "Bader_charge_e": -0.56}, "over_the_lowest_form_eV": {"r²SCAN": 0.0}}], "lowest_form_over_the_lowest_state_of_Si_here_eV": {"r²SCAN": 0.0, "PBEsol": 0.0, "RPBE": 0.0}}, {"defect": "Si in place of Mo, with one Mo vacancy", "searched": {"PET-MAD": {"starts": 25, "forms": 6, "paths": 15}, "r²SCAN": {"forms": 2, "paths": 2}}, "forms": [{"form": "A", "Si": {"neighbours_A": {"Mo": [2.7, 2.7, 2.7, 2.76, 2.76, 2.76, 2.83, 3.02, 3.02, 3.02, 3.18, 3.18, 3.18]}, "next_atom_beyond_those_A": 4.35, "Voronoi_volume_A3": 17.2, "from_the_nearest_Mo_site_A": 0.11, "Bader_charge_e": -0.55}, "emptiest_Mo_site_before_it_was_emptied": {"neighbours_A": {"Mo": [2.73, 2.73, 2.73, 2.73, 2.73, 2.73, 2.73, 2.73, 3.15, 3.15, 3.15, 3.15, 3.15, 3.15]}, "next_atom_beyond_those_A": 4.46, "Voronoi_volume_A3": 15.6}, "nearest_atom_to_that_site_now_A": 2.62, "Si_to_that_A": 2.62, "over_the_lowest_form_eV": {"r²SCAN": 0.0}}, {"form": "B", "Si": {"neighbours_A": {"Mo": [2.72, 2.72, 2.72, 2.72, 2.74, 2.74, 2.74, 2.74, 3.1, 3.1, 3.1, 3.1, 3.13]}, "next_atom_beyond_those_A": 4.42, "Voronoi_volume_A3": 15.8, "from_the_nearest_Mo_site_A": 0.01, "Bader_charge_e": -0.62}, "emptiest_Mo_site_before_it_was_emptied": {"neighbours_A": {"Mo": [2.73, 2.73, 2.73, 2.73, 2.73, 2.73, 2.73, 2.73, 3.15, 3.15, 3.15, 3.15, 3.15, 3.15]}, "next_atom_beyond_those_A": 4.46, "Voronoi_volume_A3": 15.6}, "nearest_atom_to_that_site_now_A": 2.71, "Si_to_that_A": 3.14, "over_the_lowest_form_eV": {"r²SCAN": 0.19}}], "lowest_form_over_the_lowest_state_of_Si_here_eV": {"r²SCAN": 2.87, "PBEsol": 2.83, "RPBE": 2.6}, "main_hops": [{"hop": 1, "between_forms": ["A", "A"], "atoms_that_move_A": [["Si", 2.51]], "Si_at_the_top": {"neighbours_A": {"Mo": [2.61, 2.61, 2.61, 2.61, 2.61, 2.61]}, "next_atom_beyond_those_A": 3.41, "Voronoi_volume_A3": 18.9, "Bader_charge_e": -0.37}, "top_over_its_two_ends_eV": {"r²SCAN": [0.58, 0.58]}, "top_over_the_lowest_form_eV": {"r²SCAN": 0.58}}, {"hop": 2, "between_forms": ["A", "B"], "atoms_that_move_A": [["Mo", 2.66]], "Mo_at_the_top": {"neighbours_A": {"Mo": [2.62, 2.62, 2.69, 2.72, 2.72], "Si": [2.66]}, "next_atom_beyond_those_A": 3.2, "Voronoi_volume_A3": 19.2, "Bader_charge_e": 0.17}, "top_over_its_two_ends_eV": {"r²SCAN": [1.37, 1.17]}, "top_over_the_lowest_form_eV": {"r²SCAN": 1.37}}], "lowest_route_in_any_direction": {"hops_in_a_repeat": 5, "repeat_A": 2.74, "highest_hop": 2, "migration_barrier_eV": {"r²SCAN": 1.37, "PBEsol": 1.24, "RPBE": 1.19}}}, {"defect": "Si as an interstitial, or on a site beside an interstitial Mo atom", "not_calculated": "The learned potential put this defect's forms, and any routes that it found, over 1 eV above another's."}], "at_the_interface": [{"defect": "Si on a site", "searched": {"PET-MAD": {"starts": 35, "forms": 19}, "r²SCAN": {"forms": 1}}, "forms": [{"form": "A", "Si": {"height_A": 0.66, "neighbours_A": {"Mo": [2.53, 2.53, 2.93, 2.93], "Ta": [2.6, 2.7, 2.7, 2.71, 2.71, 2.95, 3.06]}, "next_atom_beyond_those_A": 4.07, "Voronoi_volume_A3": 14.9, "from_the_nearest_Mo_site_A": 0.48, "Bader_charge_e": -1.02}, "over_the_lowest_form_eV": {"r²SCAN": 0.0}}], "lowest_form_over_the_lowest_state_of_Si_here_eV": {"r²SCAN": 0.0, "PBEsol": 0.0, "RPBE": 0.0}}, {"defect": "Si in place of Mo, with one Mo vacancy", "searched": {"PET-MAD": {"starts": 292, "forms": 234, "paths": 682}, "r²SCAN": {"forms": 70, "paths": 33, "further_tops_looked_at": 48}}, "forms": [{"form": "A", "Si": {"height_A": -1.24, "neighbours_A": {"Mo": [2.69, 2.69, 2.7, 2.75, 2.77, 2.77, 2.95, 3.1, 3.1, 3.26], "Ta": [2.86, 2.87, 2.88]}, "next_atom_beyond_those_A": 4.42, "Voronoi_volume_A3": 16.0, "from_the_nearest_Mo_site_A": 0.06, "Bader_charge_e": -0.7}, "emptiest_Mo_site_before_it_was_emptied": {"height_A": 0.97, "neighbours_A": {"Mo": [2.65, 2.82, 3.18, 3.18], "Ta": [2.66, 2.67, 2.67, 2.76, 2.76, 2.91, 3.26]}, "next_atom_beyond_those_A": 3.45, "Voronoi_volume_A3": 16.6}, "nearest_atom_to_that_site_now_A": 2.33, "Si_to_that_A": 2.81, "over_the_lowest_form_eV": {"r²SCAN": 0.0}}, {"form": "B", "Si": {"height_A": -1.23, "neighbours_A": {"Mo": [2.67, 2.72, 2.72, 2.74, 2.75, 2.78, 3.04, 3.1, 3.1, 3.17], "Ta": [2.74, 3.14, 3.15]}, "next_atom_beyond_those_A": 4.4, "Voronoi_volume_A3": 17.0, "from_the_nearest_Mo_site_A": 0.24, "Bader_charge_e": -0.68}, "emptiest_Mo_site_before_it_was_emptied": {"height_A": 0.97, "neighbours_A": {"Mo": [2.65, 2.82, 3.18, 3.18], "Ta": [2.66, 2.67, 2.67, 2.76, 2.76, 2.91, 3.26]}, "next_atom_beyond_those_A": 3.45, "Voronoi_volume_A3": 16.6}, "nearest_atom_to_that_site_now_A": 2.36, "Si_to_that_A": 2.51, "over_the_lowest_form_eV": {"r²SCAN": 0.4}}, {"form": "C", "Si": {"height_A": -1.35, "neighbours_A": {"Mo": [2.63, 2.64, 2.65, 2.66, 2.67, 2.85, 2.9, 3.1, 3.13, 3.13], "Ta": [2.67, 2.84, 3.28]}, "next_atom_beyond_those_A": 4.31, "Voronoi_volume_A3": 15.2, "from_the_nearest_Mo_site_A": 0.27, "Bader_charge_e": -0.74}, "emptiest_Mo_site_before_it_was_emptied": {"height_A": 0.97, "neighbours_A": {"Mo": [2.65, 2.82, 3.18, 3.18], "Ta": [2.66, 2.67, 2.67, 2.76, 2.76, 2.91, 3.26]}, "next_atom_beyond_those_A": 3.45, "Voronoi_volume_A3": 16.6}, "nearest_atom_to_that_site_now_A": 1.39, "Si_to_that_A": 3.34, "host_atoms_well_off_their_sites": 1, "over_the_lowest_form_eV": {"r²SCAN": 1.29}}, {"form": "D", "Si": {"height_A": -3.5, "neighbours_A": {"Mo": [2.68, 2.69, 2.73, 2.73, 2.74, 2.75, 2.81, 3.0, 3.02, 3.07, 3.12, 3.15, 3.19]}, "next_atom_beyond_those_A": 4.35, "Voronoi_volume_A3": 16.9, "from_the_nearest_Mo_site_A": 0.1, "Bader_charge_e": -0.57}, "emptiest_Mo_site_before_it_was_emptied": {"height_A": -3.48, "neighbours_A": {"Mo": [2.71, 2.72, 2.72, 2.73, 2.73, 2.73, 2.73, 2.73, 3.14, 3.15, 3.15, 3.15, 3.15, 3.16]}, "next_atom_beyond_those_A": 4.43, "Voronoi_volume_A3": 15.6}, "nearest_atom_to_that_site_now_A": 2.6, "Si_to_that_A": 2.63, "over_the_lowest_form_eV": {"r²SCAN": 1.69}}, {"form": "E", "Si": {"height_A": -3.5, "neighbours_A": {"Mo": [2.69, 2.7, 2.71, 2.71, 2.72, 2.72, 2.75, 2.75, 3.06, 3.07, 3.09, 3.12, 3.13]}, "next_atom_beyond_those_A": 4.42, "Voronoi_volume_A3": 15.6, "from_the_nearest_Mo_site_A": 0.02, "Bader_charge_e": -0.63}, "emptiest_Mo_site_before_it_was_emptied": {"height_A": -1.28, "neighbours_A": {"Mo": [2.71, 2.71, 2.71, 2.72, 2.73, 2.74, 3.14, 3.14, 3.16, 3.16], "Ta": [2.84, 2.88, 3.18, 3.18]}, "next_atom_beyond_those_A": 4.43, "Voronoi_volume_A3": 16.0}, "nearest_atom_to_that_site_now_A": 2.64, "Si_to_that_A": 3.14, "over_the_lowest_form_eV": {"r²SCAN": 1.9}}], "lowest_form_over_the_lowest_state_of_Si_here_eV": {"r²SCAN": 2.48, "PBEsol": 2.35, "RPBE": 2.23}, "main_hops": [{"hop": 1, "between_forms": ["C", "B"], "atoms_that_move_A": [["Si", 2.84], ["Mo", 2.5]], "Si_at_the_top": {"height_A": -1.43, "neighbours_A": {"Mo": [2.41, 2.5, 2.52, 2.71, 2.73, 2.76, 2.8, 2.85, 3.11], "Ta": [2.73, 3.02]}, "next_atom_beyond_those_A": 3.64, "Voronoi_volume_A3": 14.4, "Bader_charge_e": -0.66}, "top_over_its_two_ends_eV": {"r²SCAN": [1.37, 2.27]}, "top_over_the_lowest_form_eV": {"r²SCAN": 2.67}}, {"hop": 2, "between_forms": ["E", "D"], "atoms_that_move_A": [["Mo", 2.59]], "Mo_at_the_top": {"height_A": -2.22, "neighbours_A": {"Mo": [2.61, 2.62, 2.71, 2.73, 2.74], "Si": [2.68]}, "next_atom_beyond_those_A": 3.13, "Voronoi_volume_A3": 19.3, "Bader_charge_e": 0.14}, "top_over_its_two_ends_eV": {"r²SCAN": [1.22, 1.43]}, "top_over_the_lowest_form_eV": {"r²SCAN": 3.12}}, {"hop": 3, "between_forms": ["one that isn't listed", "one that isn't listed"], "atoms_that_move_A": [["Mo", 2.62]], "Mo_at_the_top": {"height_A": -2.14, "neighbours_A": {"Mo": [2.6, 2.65, 2.68, 2.71, 2.75], "Si": [2.7]}, "next_atom_beyond_those_A": 3.17, "Voronoi_volume_A3": 18.9, "Bader_charge_e": 0.11}, "top_over_the_lowest_form_eV": {"r²SCAN": 3.12}}, {"hop": 4, "between_forms": ["B", "one that isn't listed"], "atoms_that_move_A": [["Mo", 2.72], ["Mo", 2.5]], "Mo_at_the_top": {"height_A": 0.73, "neighbours_A": {"Si": [2.63], "Ta": [2.65, 2.66, 2.69, 2.79, 2.79, 2.91, 3.21], "Mo": [3.07, 3.08, 3.08]}, "next_atom_beyond_those_A": 3.76, "Voronoi_volume_A3": 17.1, "Bader_charge_e": -0.51}, "top_over_the_lowest_form_eV": {"r²SCAN": 3.12}}, {"hop": 5, "between_forms": ["one that isn't listed", "one that isn't listed"], "atoms_that_move_A": [["Mo", 2.62]], "Mo_at_the_top": {"height_A": -2.15, "neighbours_A": {"Mo": [2.63, 2.63, 2.7, 2.73, 2.74], "Si": [2.69]}, "next_atom_beyond_those_A": 3.11, "Voronoi_volume_A3": 18.9, "Bader_charge_e": 0.14}, "top_over_the_lowest_form_eV": {"r²SCAN": 3.15}}], "lowest_route_along_[-111]": {"hops_in_a_repeat": 23, "repeat_A": {"[-111]": 5.46, "[1-12]": 7.72}, "highest_hop": 5, "migration_barrier_eV": {"r²SCAN": 3.15, "PBEsol": 2.97, "RPBE": 2.83}}, "lowest_route_along_[1-12]": {"hops_in_a_repeat": 23, "repeat_A": {"[-111]": 5.46, "[1-12]": 7.72}, "highest_hop": 5, "migration_barrier_eV": {"r²SCAN": 3.15, "PBEsol": 2.97, "RPBE": 2.83}}}, {"defect": "Si as an interstitial, or on a site beside an interstitial Mo atom", "not_calculated": "The learned potential put this defect's forms, and any routes that it found, over 1 eV above another's."}], "result": {"in the perfect crystal": {"carried_in_r²SCAN_by": "Si in place of Mo, with one Mo vacancy", "activation_energy_eV": {"r²SCAN": 4.24, "PBEsol": 4.07, "RPBE": 3.79}}, "along [-111]": {"carried_in_r²SCAN_by": "Si in place of Mo, with one Mo vacancy", "activation_energy_eV": {"r²SCAN": 5.62, "PBEsol": 5.32, "RPBE": 5.06}}, "along [1-12]": {"carried_in_r²SCAN_by": "Si in place of Mo, with one Mo vacancy", "activation_energy_eV": {"r²SCAN": 5.62, "PBEsol": 5.32, "RPBE": 5.06}}, "segregation_energy_eV_negative_if_bound": {"r²SCAN": -0.98, "PBEsol": -0.78, "RPBE": -0.9}, "easiest_top_over_the_lowest_state_in_the_perfect_crystal_eV": {"r²SCAN": 4.65, "PBEsol": 4.53, "RPBE": 4.16}, "easiest_direction_less_the_perfect_crystal_eV": {"r²SCAN": 1.39, "PBEsol": 1.25, "RPBE": 1.28}, "agreement": "The methods agree on the sign. In r²SCAN, PBEsol and RPBE the activation energy is higher along the interface. They span 0.14 eV, or 10% of the largest.", "with_the_segregation_energy_counted": {"about": "That difference plus the segregation energy is the change in the activation energy of the flux of Si, while it's dilute and in equilibrium with the perfect crystal. A strongly bound one soon fills its sites, and then gains less.", "easiest_direction_less_the_perfect_crystal_eV": {"r²SCAN": 0.41, "PBEsol": 0.46, "RPBE": 0.38}, "agreement": "The methods agree on the sign. In r²SCAN, PBEsol and RPBE that flux has a higher activation energy along the interface. They span 0.08 eV, or 17% of the largest."}, "log10_rates": {"about": "The common logarithm of (kT/h) exp(−E/kT), per second, with that activation energy as E. The prefactor is assumed, and entropies and correlation are left out, so it may be off by a few powers of ten.", "at_100_C": {"easiest direction": {"r²SCAN": -63.0, "PBEsol": -59.0, "RPBE": -55.4, "spread": 7.6}, "perfect crystal": {"r²SCAN": -44.4, "PBEsol": -42.1, "RPBE": -38.3, "spread": 6.1}}, "at_400_C": {"easiest direction": {"r²SCAN": -28.9, "PBEsol": -26.7, "RPBE": -24.7, "spread": 4.2}, "perfect crystal": {"r²SCAN": -18.6, "PBEsol": -17.3, "RPBE": -15.2, "spread": 3.4}}}}, "structures": {"of": "Si in place of Mo, with one Mo vacancy, at the interface, relaxed in r²SCAN", "cell_A": [[8.1857, 0.0, 0.0], [-2.7286, 7.7175, 0.0], [-0.6268, 1.2572, 22.9193]], "interface_at_z_A": 11.46, "symbols": "Ta Ta Ta Ta Ta Ta Ta Ta Mo Mo Mo Mo Mo Mo Mo Mo Mo Ta Ta Ta Ta Ta Ta Ta Ta Ta Ta Ta Ta Ta Ta Ta Ta Ta Ta Ta Ta Ta Ta Ta Ta Mo Mo Mo Mo Mo Mo Mo Mo Mo Mo Mo Mo Mo Mo Mo Mo Mo Mo Mo Mo Mo Mo Mo Mo Mo Mo Mo Mo Mo Mo Mo Mo Mo Mo Mo Mo Mo Mo Mo Mo Mo Mo Mo Mo Si", "lowest_form_A": [[-2.02, 7.84, 19.58], [3.49, 6.99, 19.61], [0.82, 6.13, 19.58], [0.76, 3.13, 19.57], [6.14, 2.07, 19.58], [3.36, 1.29, 19.56], [-1.84, 4.96, 19.56], [3.58, 4.18, 19.58], [4.36, 8.44, 21.98], [6.14, 3.33, 22.01], [5.17, 5.88, 21.93], [-1.05, 8.41, 22.01], [0.69, 3.27, 22.15], [-0.28, 5.82, 22.01], [1.68, 8.35, 21.93], [3.44, 3.19, 22.01], [2.49, 5.8, 21.98], [4.32, 2.36, 12.59], [1.56, 2.14, 12.57], [7.08, 1.86, 12.6], [5.15, 6.7, 12.41], [2.93, 4.8, 12.59], [-0.05, 4.6, 12.42], [2.29, 7.41, 12.56], [-0.42, 7.25, 12.56], [6.09, 2.11, 15.08], [3.4, 1.09, 15.0], [-2.02, 7.98, 14.92], [-1.96, 5.05, 14.79], [3.5, 3.97, 15.08], [0.66, 3.16, 15.0], [3.56, 6.9, 14.98], [0.82, 5.99, 14.91], [7.55, 1.15, 17.27], [2.11, 7.9, 17.28], [-0.61, 6.97, 17.24], [-0.62, 4.09, 17.22], [4.84, 3.09, 17.27], [2.06, 2.14, 17.29], [4.9, 5.98, 17.21], [2.12, 5.04, 17.27], [4.07, 5.88, 1.3], [5.9, 0.74, 1.32], [4.96, 3.32, 1.33], [-1.4, 5.89, 1.33], [0.43, 0.73, 1.32], [-0.52, 3.34, 1.32], [1.35, 5.87, 1.33], [3.2, 0.71, 1.32], [2.25, 3.31, 1.32], [3.17, 4.61, 3.56], [2.26, 7.18, 3.55], [4.08, 2.04, 3.54], [5.89, 4.61, 3.55], [4.99, 7.18, 3.56], [6.8, 2.03, 3.55], [0.44, 4.61, 3.54], [-0.47, 7.18, 3.54], [1.35, 2.03, 3.55], [2.27, 3.34, 5.8], [1.36, 5.91, 5.78], [3.18, 0.76, 5.78], [5.0, 3.33, 5.79], [4.08, 5.91, 5.78], [5.91, 0.76, 5.8], [-0.46, 3.33, 5.78], [-1.37, 5.9, 5.79], [0.45, 0.76, 5.79], [1.39, 2.05, 8.02], [0.44, 4.65, 8.03], [4.11, 2.07, 8.05], [3.18, 4.63, 8.02], [2.26, 7.22, 8.02], [6.83, 2.05, 8.02], [5.91, 4.62, 8.01], [5.04, 7.19, 8.03], [0.5, 0.72, 10.22], [-0.42, 3.29, 10.16], [3.23, 0.83, 10.25], [2.29, 3.38, 10.25], [1.31, 5.94, 10.23], [5.95, 0.79, 10.25], [5.1, 3.47, 10.32], [4.03, 5.93, 10.15], [-0.44, 7.21, 8.01], [-1.38, 5.88, 10.22]], "top_of_the_easiest_route_A": [[-2.02, 7.84, 19.58], [3.49, 6.99, 19.61], [0.82, 6.13, 19.58], [0.76, 3.13, 19.57], [6.14, 2.07, 19.58], [3.36, 1.29, 19.56], [-1.84, 4.96, 19.56], [3.58, 4.18, 19.58], [4.36, 8.44, 21.98], [6.14, 3.33, 22.01], [5.17, 5.88, 21.93], [-1.05, 8.41, 22.01], [0.69, 3.27, 22.15], [-0.28, 5.82, 22.01], [1.68, 8.35, 21.93], [3.44, 3.19, 22.01], [2.49, 5.8, 21.98], [4.22, 2.23, 12.31], [1.53, 2.07, 12.55], [7.02, 2.0, 12.48], [5.06, 7.08, 12.48], [3.08, 4.78, 12.46], [0.33, 4.62, 12.48], [2.26, 7.36, 12.53], [-0.43, 7.2, 12.57], [6.06, 2.15, 14.99], [3.42, 1.11, 14.94], [-2.02, 8.05, 14.96], [-1.86, 5.16, 14.84], [3.57, 3.95, 14.98], [0.69, 3.17, 15.02], [3.58, 6.91, 15.0], [0.91, 6.01, 14.96], [7.55, 1.19, 17.27], [2.12, 7.93, 17.27], [-0.59, 6.98, 17.27], [-0.58, 4.1, 17.25], [4.86, 3.11, 17.24], [2.1, 2.16, 17.28], [4.9, 6.01, 17.25], [2.17, 5.05, 17.28], [4.06, 5.86, 1.3], [5.89, 0.72, 1.32], [4.96, 3.3, 1.33], [-1.41, 5.88, 1.33], [0.42, 0.72, 1.32], [-0.53, 3.32, 1.32], [1.33, 5.86, 1.32], [3.18, 0.7, 1.31], [2.24, 3.29, 1.32], [3.14, 4.58, 3.54], [2.24, 7.15, 3.54], [4.06, 2.02, 3.55], [5.87, 4.58, 3.55], [4.96, 7.15, 3.54], [6.77, 2.01, 3.56], [0.42, 4.57, 3.53], [-0.49, 7.14, 3.56], [1.32, 2.0, 3.54], [2.23, 3.29, 5.76], [1.34, 5.85, 5.8], [3.14, 0.72, 5.76], [4.96, 3.34, 5.86], [4.07, 5.87, 5.76], [5.88, 0.73, 5.76], [-0.51, 3.3, 5.78], [-1.4, 5.86, 5.77], [0.41, 0.71, 5.77], [1.34, 2.02, 7.97], [0.35, 4.57, 7.99], [-1.36, 5.89, 10.16], [4.03, 1.98, 7.94], [2.24, 7.17, 7.96], [6.81, 1.98, 8.0], [4.98, 7.08, 7.98], [0.47, 0.73, 10.18], [-0.37, 3.29, 10.19], [5.85, 4.54, 12.28], [3.19, 0.78, 10.16], [2.3, 3.36, 10.15], [1.35, 5.9, 10.15], [5.92, 0.78, 10.18], [5.29, 3.84, 9.31], [4.01, 5.98, 10.16], [-0.5, 7.13, 7.97], [3.09, 4.61, 7.95]]}, "notes_on_the_results": {"doubts": ["For Si in place of Mo, with one Mo vacancy, at the interface: the host can rebuild around it into a structure that is 1.64 eV lower in r²SCAN, at the relaxations' settings. That was set aside, so its forms here are only metastable, and a route through rebuilt ones might have a lower top.", "One added Mo atom has entered the first layer of Ta, so this interface isn't quite sharp, and further mixing wasn't tried."]}, "run_times": ["search for forms and paths on the learned potential PET-MAD, 22 runs (86 to 129 atoms): 1 to 3,195 s each on 8 vCPUs (AMD EPYC, Intel Xeon).", "search for forms and paths on the learned potential PET-MAD, 2 runs (86 to 88 atoms): 1,329 to 3,962 s each on 16 vCPUs (AMD EPYC).", "force constants on the learned potential PET-MAD, from which DFT's optimiser starts, 24 runs (86 to 87 atoms): 21 to 183 s each on 8 vCPUs (AMD EPYC, Intel Xeon).", "r²SCAN relaxations of forms, paths and saddles in the DFT code, 29 runs (86 to 87 atoms): 10 to 223 s each on one H100.", "r²SCAN single point, with a search for lower electronic states, in the DFT code, 12 runs (86 to 87 atoms): 1,079 to 1,711 s each on 8 vCPUs (AMD EPYC 9755, Intel Xeon).", "PBEsol stresses of the perfect crystal, for its lattice, in the DFT code (1 atoms): 5 s on 16 vCPUs (AMD EPYC).", "PBEsol single point, with a search for lower electronic states, in the DFT code, 5 runs (86 to 87 atoms): 450 to 629 s each on 8 vCPUs (AMD EPYC, AMD EPYC 9755).", "RPBE stresses of the perfect crystal, for its lattice, in the DFT code (1 atoms): 4 s on 16 vCPUs (AMD EPYC).", "RPBE single point, with a search for lower electronic states, in the DFT code, 5 runs (86 to 87 atoms): 427 to 517 s each on 8 vCPUs (AMD EPYC, AMD EPYC 9755).", "r²SCAN relaxations of forms, paths and saddles in the DFT code, 5 runs (127 to 128 atoms): 366 to 999 s each on 8 vCPUs (AMD EPYC, Intel Xeon).", "r²SCAN single point, with a search for lower electronic states, in the DFT code, 5 runs (127 to 128 atoms): 33 to 43 s each on one H100.", "PBEsol single point, with a search for lower electronic states, in the DFT code, 3 runs (127 to 128 atoms): 24 to 27 s each on one H100.", "RPBE single point, with a search for lower electronic states, in the DFT code, 3 runs (127 to 128 atoms): 15 to 37 s each on one H100.", "r²SCAN single point, with a search for lower electronic states, in the DFT code (128 atoms): 265 s on 16 vCPUs (AMD EPYC).", "PBEsol single point, with a search for lower electronic states, in the DFT code (128 atoms): 143 s on 16 vCPUs (AMD EPYC).", "RPBE single point, with a search for lower electronic states, in the DFT code (128 atoms): 108 s on 16 vCPUs (AMD EPYC)."]}